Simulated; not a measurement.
{"formula": "TiCoIrSn", "space_group": "F-43m", "property": "orbital make-up of the electronic states", "method": {"name": "r²SCAN, with Löwdin's projections of the states", "program": "our DFT code", "known_error": "In our tests on 61 crystals, our DFT code and VASP agreed within 0.05 eV on a centre and 1 point on a share nine times in ten, but another choice of orbitals often changes a share by 10 to 60% of itself, and typically moves a centre by 0.1 eV, or by 0.3 for an early metal's d and 0.7 for a metal's p."}, "notes": ["Our DFT code projects the states on free atoms' orbitals, made orthogonal by Löwdin's method, and our own script averages over energy, so counts and shares are approximate.", "A shell's centre is the mean energy of the middle 80% of its filled states, over all its element's atoms, and its marks are the means around their 10% and 90% points. Its count includes its share of the bonds, so a formally empty shell has one too.", "Energies are from the valence-band top, and states are counted down to −12 eV, or −17 for Ti 3d, Sn 5s and Sn 5p. A shell may have gaps between its marks, so its centre is a mean and needn't be a level. Weight in a distant band can pull a mark far out, and the centre too.", "The shares of the highest filled and the lowest empty state are means over any states that are degenerate with them. Those within 0.3 eV can differ, since a flatter band nearby can outweigh that state.", "The rest of the states lies in shells that aren't named, such as most elements' outer s, or in no orbital, as between the atoms. Most metals' empty p shells aren't projected on, so their neighbours' counts and shares take in part of that weight.", "These states are calculated without spin–orbit coupling, which would split Ir 5d and Sn 5p.", "The remaining notes are on the crystal's structure and ground state.", "r²SCAN puts the magnetic metals Cr, Fe and Co too low in energy beside many of their compounds, so one that has been made can seem unstable, most of all where that element is among its competing phases.", "r²SCAN can choose the wrong magnetic order, or give one to a crystal that really has none."], "caution": "The crystal's structure or ground state is in some doubt; see the notes after the results.", "values": {"filled_shells": {"Ti 3d": {"electrons_per_atom": 2.9, "centre_eV": -2.59, "lower_mark_eV": -5.6, "upper_mark_eV": -0.6}, "Co 3d": {"electrons_per_atom": 7.9, "centre_eV": -2.52, "lower_mark_eV": -4.4, "upper_mark_eV": -1.2}, "Ir 5d": {"electrons_per_atom": 8.1, "centre_eV": -3.56, "lower_mark_eV": -5.5, "upper_mark_eV": -1.8}, "Sn 5s": {"electrons_per_atom": 1.3, "centre_eV": -9.29, "lower_mark_eV": -10.6, "upper_mark_eV": -4.5}, "Sn 5p": {"electrons_per_atom": 3.1, "centre_eV": -4.57, "lower_mark_eV": -6.7, "upper_mark_eV": -1.4}}, "shares_within_0.3_eV_of_the_valence_band_top_percent": {"Ti 3d": 54, "Co 3d": 18, "Sn 5p": 12, "Ir 5d": 10, "Sn 5s": 1, "the rest": 5}, "shares_within_0.3_eV_of_the_conduction_band_bottom_percent": {"Ti 3d": 47, "Ir 5d": 34, "Sn 5p": 7, "Sn 5s": 1, "Co 3d": 1, "the rest": 11}, "shares_of_the_highest_filled_state_percent": {"Ti 3d": 65, "Co 3d": 21, "Sn 5p": 8, "Ir 5d": 1, "the rest": 5}, "shares_of_the_lowest_empty_state_percent": {"Ir 5d": 49, "Ti 3d": 34, "Sn 5p": 4, "the rest": 13}, "other_spins_edge_below_the_valence_band_top_eV": 0.39, "other_spins_edge_above_the_conduction_band_bottom_eV": 0.34, "top_and_bottom_have_opposite_spins": false}, "structure": {"cell": {"a": 6.241}, "sites": [["Ti", "4a", 0, 0, 0], ["Co", "4c", 0.25, 0.25, 0.25], ["Ir", "4d", 0.75, 0.75, 0.75], ["Sn", "4b", 0.5, 0.5, 0.5]], "relaxed_in": "r²SCAN", "starting_structure": "a calculated one from the Open Quantum Materials Database"}, "ground_state": {"method": "r²SCAN", "program": "our DFT code", "energy_above_hull_meV_per_atom": 1, "magnetic_order": "ferromagnetic"}, "notes_on_the_results": {"notes": ["The remaining notes are on the crystal's structure and ground state.", "Calculated moments can open a gap as narrow as this crystal's in one that is really a metal, as r²SCAN's do in TaSe₂, though a real gap may also be wider."]}, "run_times": {"this_property": ["Our DFT code, r²SCAN single point with density of states (4 atoms, 8×8×8 k-mesh, 15×15×15 k-mesh for the density of states, spin-polarised): 61 s on 4 vCPUs (Intel Xeon)."]}}